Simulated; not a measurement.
{"formula": "Bi6GeSe10", "space_group": "R-3m", "property": "Bader charges", "method": {"name": "r²SCAN+rVV10, with Bader's analysis of the density", "program": "our DFT code", "known_error": "In our tests on over 100 crystals, our DFT code's and VASP's mean charges of an element differed by 0.01 e in the median, and by about 0.3 e at most, in perchlorates, where our DFT code's match a calculation with all the electrons."}, "notes": ["Sites are numbered by element in the order of the structure's list, and are given only where an element's atoms differ by 0.05 e or more.", "A Bader charge is not an oxidation state: in a salt it's usually smaller, and in an alloy it also counts how the atoms share the space.", "Our own script averages the atoms' charges, and gives any maximum of the density on a bond between two like atoms of a non-metal or metalloid to those atoms.", "The values leave out spin–orbit coupling.", "The remaining notes are on the crystal's structure and ground state.", "The ground state's band edges weren't searched for again with spin–orbit coupling, so its gap with that may be too wide. The ground state's two gaps alone don't show whether spin–orbit coupling has inverted the bands.", "Without spin–orbit coupling, the gap in r²SCAN+rVV10 of a compound of Pb, Bi or Po can be far wider than the real one, as it is in PbTe and Bi₂Te₃.", "With spin–orbit coupling a gap in r²SCAN+rVV10 is usually too narrow, unless the bands are inverted, so it needn't be nearer the real one than the gap without."], "values": {"mean_charges_e": {"Bi": 1.1, "Ge": 0.75, "Se": -0.73}, "charges_of_unlike_sites_e": {"Se1": -0.65, "Se2": -0.9, "Se3": -0.65, "Se4": -0.81, "Se5": -0.65}, "mean_basin_volumes_Å3": {"Ge": 18.5, "Bi": 24.1, "Se": 31.6}}, "structure": {"cell": {"a": 4.123, "c": 97.744}, "sites": [["Ge", "3a", 0, 0, 0], ["Bi", "6c", 0, 0, 0.2367], ["Bi", "6c", 0, 0, 0.2974], ["Bi", "6c", 0, 0, 0.4697], ["Se", "6c", 0, 0, 0.0519], ["Se", "6c", 0, 0, 0.1165], ["Se", "6c", 0, 0, 0.181], ["Se", "6c", 0, 0, 0.3492], ["Se", "6c", 0, 0, 0.4139]], "relaxed_in": "r²SCAN+rVV10", "starting_structure": "a guess, made by putting other elements into a known structure and scaling its cell"}, "ground_state": {"method": "r²SCAN+rVV10", "program": "our DFT code", "energy_above_hull_meV_per_atom": 12, "magnetic_order": "none"}, "run_times": {"this_property": ["Our DFT code, r²SCAN+rVV10 single point with Bader charges (17 atoms, 100 k-points): 17 s on 16 vCPUs (AMD EPYC)."]}}